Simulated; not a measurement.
{"formula": "Na14Mg2S9", "space_group": "P-3", "property": "relaxed structure and formation energy", "method": {"name": "r²SCAN", "program": "dft", "known_error": "On compounds other than oxides and halides in our tests, it missed measured formation enthalpies by 0.06 eV per atom and volumes by 1.6% on average. Its competing phases and elements may have used any of our builds. Put on one zero, their energies agreed within 0.13 meV per atom in nine of ten, but about one magnetic run in fifty ended in another state."}, "notes": ["A learned potential took the relaxation's first steps, and DFT finished it. No distortion of lower symmetry was looked for, except any that an order of spins or orbitals brings, so the crystal may be unstable against one.", "The hull is built from a list of measured and predicted phases of these elements, in the same method. Most of those were relaxed by a learned potential and then loosely by DFT, which in a few left the potential's cell as it was.", "A label such as Na1 counts that element's sites, in the structure's order.", "The formation energy is relative to bcc Na, hcp Mg and orthorhombic S₈.", "Our list of phases has no other structure of this formula, so none was compared.", "The gap in r²SCAN is typically 20 to 30% too narrow, by our tests."], "structure": {"cell": {"a": 7.856, "c": 11.057}, "sites": [["Na", "2c", 0, 0, 0.2511], ["Na", "6g", 0.0308, 0.3547, 0.0903], ["Na", "6g", 0.0596, 0.6861, 0.4083], ["Mg", "2d", "1/3", "2/3", 0.7395], ["S", "1a", 0, 0, 0], ["S", "2d", "1/3", "2/3", 0.9637], ["S", "6g", 0.0515, 0.6944, 0.6632]], "relaxed_in": "r²SCAN", "before_relaxation": {"source": "a calculated one from the Alexandria database", "space_group": "P-3", "cell": {"a": 7.914, "c": 11.136}, "sites": [["Na", "2c", 0, 0, 0.2525], ["Na", "6g", 0.0315, 0.3557, 0.0914], ["Na", "6g", 0.0595, 0.6856, 0.4084], ["Mg", "2d", "1/3", "2/3", 0.7388], ["S", "1a", 0, 0, 0], ["S", "2d", "1/3", "2/3", 0.9635], ["S", "6g", 0.0514, 0.6943, 0.6635]]}}, "values": {"formation_energy_eV_per_atom": -1.347, "energy_above_hull_meV_per_atom": 0, "cohesive_energy_eV_per_atom": 3.15, "band_gap_eV": 3.12, "gap_is_direct": false, "least_direct_gap_eV": 3.15, "density_g_per_cm3": 1.85, "volume_Å3_per_atom": 23.64, "magnetic_order": "none", "dimensions_of_bonding": 3, "is_polar": false, "nearest_neighbours_Å": {"Mg–S": 2.48, "Na–S": 2.76}, "neighbours": {"Na1 and Na3": "4 S at 2.76 to 2.83 Å [NaS₄, with angles of 92 to 133°]", "Na2": "4 S at 2.78 to 2.85 Å [NaS₄, with angles of 92 to 130°]", "Mg": "4 S at 2.48 Å [MgS₄ tetrahedron]", "S1": "8 Na (2 at 2.78 and 6 at 2.85 Å)", "S2 and S3": "1 Mg at 2.48 Å and 6 Na at 2.76 to 2.84 Å"}, "shortest_distances_of_other_pairs_Å": {"Na–Na": 3.21, "Na–Mg": 3.36}, "lowest_mixture_of_other_formulas": [{"formula": "Na6MgS4", "space_group": "P6_3mc", "share_of_atoms": 0.88, "formation_energy_eV_per_atom": -1.357, "structure_is_by_analogy": true}, {"formula": "Na2S", "space_group": "Fm-3m", "share_of_atoms": 0.12, "formation_energy_eV_per_atom": -1.274, "structure_is_from": "the Materials Project"}], "energy_above_that_mixture_meV_per_atom": 0}, "notes_on_the_results": {"notes": ["Through its 4 S, Na1 shares edges with 6 Na, and corners with 10 Na (Na–S–Na 110 to 180°) and 3 Mg. Through its 4 S, Na2 shares edges with 4 Na and 1 Mg, and corners with 14 Na (Na–S–Na 96 to 180°) and 1 Mg. Through its 4 S, Na3 shares edges with 4 Na and 1 Mg, and corners with 12 Na (Na–S–Na 88 to 169°) and 2 Mg. Through its 4 S, Mg shares edges with 6 Na, and corners with 12 Na.", "The relaxed crystal is itself among the listed phases, one from Alexandria.", "No moments survive from a start with parallel spins.", "The band gap is indirect, from A to Γ. At their nearest, the two edges' k-points lie 0.28 Å⁻¹ apart. The least direct gap lies at Γ."]}, "run_times": {"relaxation_and_ground_state": ["The learned potential PET-MAD, first guess at the structure, which DFT may not use (25 atoms): 17 s on 4 vCPUs (AMD EPYC).", "r²SCAN single point (25 atoms, 18 k-points, spin-polarised): 25 s on 4 vCPUs (Intel Xeon).", "r²SCAN single point (25 atoms, 81 k-points): 10 s on 16 vCPUs (Intel Xeon).", "r²SCAN relaxation (25 atoms, 18 k-points, 4 steps): 7 s on 16 vCPUs (Intel Xeon).", "r²SCAN single point with band energies, 2 runs (25 atoms, 18 k-points): 7 s (bands at 21 k-points) and 19 s (bands at 38 k-points) on 16 vCPUs (Intel Xeon).", "Together these used 14 vCPU-minutes."]}}